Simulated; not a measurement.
{"formula": "Ce2VO2Se2", "space_group": "C2/m", "property": "orbital make-up of the electronic states", "method": {"name": "r²SCAN, with Löwdin's projections of the states", "program": "our DFT code", "known_error": "In our tests on 61 crystals, our DFT code and VASP agreed within 0.05 eV on a centre and 1 point on a share nine times in ten, but another choice of orbitals often changes a share by 10 to 60% of itself, and typically moves a centre by 0.1 eV, or by 0.3 for an early metal's d and 0.7 for a metal's p."}, "notes": ["Our DFT code projects the states on free atoms' orbitals, made orthogonal by Löwdin's method, and our own script averages over energy, so counts and shares are approximate.", "A shell's centre is the mean energy of the middle 80% of its filled states, over all its element's atoms, and its marks are the means around their 10% and 90% points. Its count includes its share of the bonds, so a formally empty shell has one too.", "What a shell has below the lowest energy that is counted, as in the 2s bands of N, O and F, is left out, so its count can be short.", "Energies are from the valence-band top, and states are counted down to −12 eV. A shell may have gaps between its marks, so its centre is a mean and needn't be a level. Weight in a distant band can pull a mark far out, and the centre too.", "The shares of the highest filled and the lowest empty state are means over any states that are degenerate with them. Those within 0.3 eV can differ, since a flatter band nearby can outweigh that state.", "The rest of the states lies in shells that aren't named, such as most elements' outer s, or in no orbital, as between the atoms. Most metals' empty p shells aren't projected on, so their neighbours' counts and shares take in part of that weight.", "The d shell of Ce is wide enough to take in part of the neighbours' states, so its weight in the filled states can be too high.", "These states are calculated without spin–orbit coupling, which would split Ce 4f and Se 4p.", "The remaining notes are on the crystal's structure and ground state.", "r²SCAN leaves the 4f electron of trivalent Ce at the Fermi level, which can make an insulator a metal. A partly filled 4f shell has several states in r²SCAN, and a calculation can end in one that is up to 0.1 eV per atom above the lowest.", "Beside the open 4f shell of trivalent Ce, Eu or Yb, the gap in r²SCAN usually opens at the 4f levels, and was 4 to 8 times too narrow in our tests on five oxides.", "r²SCAN can choose the wrong magnetic order, or give one to a crystal that really has none."], "caution": "The crystal's structure or ground state is in some doubt; see the notes after the results.", "structure": {"cell": {"a": 11.713, "b": 3.92, "c": 7.03, "beta": 122.33}, "sites": [["Ce", "4i", 0.1954, 0, 0.7421], ["V", "2a", 0, 0, 0], ["O", "4i", 0.1988, 0, 0.0822], ["Se", "4i", 0.4438, 0, 0.6942]], "relaxed_in": "r²SCAN", "starting_structure": "a calculated one from the Alexandria database"}, "values": {"filled_shells": {"Ce 5d": {"electrons_per_atom": 1.3, "centre_eV": -4.77, "lower_mark_eV": -6.0, "upper_mark_eV": -2.6}, "Ce 4f": {"electrons_per_atom": 1.2, "centre_eV": -0.42, "lower_mark_eV": -4.0, "upper_mark_eV": 0.0}, "V 3d": {"electrons_per_atom": 3.6, "centre_eV": -1.44, "lower_mark_eV": -4.8, "upper_mark_eV": -0.4}, "O 2p": {"electrons_per_atom": 4.7, "centre_eV": -5.08, "lower_mark_eV": -6.0, "upper_mark_eV": -3.6}, "Se 4p": {"electrons_per_atom": 4.7, "centre_eV": -3.61, "lower_mark_eV": -5.2, "upper_mark_eV": -2.6}}, "shares_within_0.3_eV_of_the_valence_band_top_percent": {"Ce 4f": 89, "V 3d": 7, "Ce 5d": 2, "O 2p": 1, "Se 4p": 1}, "shares_within_0.3_eV_of_the_conduction_band_bottom_percent": {"Ce 4f": 82, "Ce 5d": 10, "V 3d": 5, "Se 4p": 1, "the rest": 2}, "shares_of_the_highest_filled_state_percent": {"Ce 4f": 93, "V 3d": 5, "Se 4p": 1, "Ce 5d": 1}, "shares_of_the_lowest_empty_state_percent": {"Ce 4f": 71, "Ce 5d": 21, "V 3d": 3, "O 2p": 1, "Se 4p": 1, "the rest": 4}, "other_spins_edge_below_the_valence_band_top_eV": 1.9, "other_spins_edge_above_the_conduction_band_bottom_eV": 0.08, "top_and_bottom_have_opposite_spins": false}, "ground_state": {"method": "r²SCAN", "program": "our DFT code", "energy_above_hull_meV_per_atom": 0, "magnetic_order": "ferromagnetic", "kind_of_order_is_decided_in_this_method": false}, "notes_on_the_results": {"notes": ["The remaining notes are on the crystal's structure and ground state.", "The magnetic order is undecided, since the lowest states are too close to rank with confidence.", "The gap depends on the order: in r²SCAN and on the same k-points, another state, with opposed spins and no net moment, has a gap that is 0.17 eV wider."]}, "run_times": {"this_property": ["Our DFT code, r²SCAN single point with density of states (7 atoms, 9×9×9 k-mesh, 16×16×16 k-mesh for the density of states, spin-polarised): 5.4 min on 16 vCPUs (Intel Xeon)."]}}